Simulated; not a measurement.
{"formula": "SrMnSbF", "space_group": "P4/nmm", "property": "effective masses", "method": {"name": "r²SCAN without spin–orbit coupling or phonons, as the bare bands' conductivity masses, averaged over each edge's carriers at 300 K", "program": "The DFT code and BoltzTraP2 26.3.1", "known_error": "We have no test on magnets, whose masses depend strongly on the functional."}, "notes": ["A carrier's mass is the harmonic mean over directions.", "The distance to the next band is the least at one k-point, among the states within 0.1 eV of the edge.", "Spin–orbit coupling on its heavy atoms can change the masses markedly.", "Spin–orbit coupling splits a degenerate valence top, and can make the holes' density-of-states mass lighter.", "The moments are held in their order, which a real crystal may have lost at 300 K. Another order, even of nearly the same energy, can halve or double a heavy mass.", "Values are capped at 50 mₑ. A heavier mass is only rough, and the interpolation's noise can make it far too light.", "The remaining notes are on the crystal's structure and ground state.", "r²SCAN can choose the wrong magnetic order, or give one to a crystal that really has none."], "caution": "Some of these results are doubtful; see the notes after them.", "values": {"electron_mass_mₑ": 2.2, "electron_masses_by_direction_mₑ": {"in the ab plane": 1.6, "along c": 5.8}, "electron_density_of_states_mass_mₑ": 3.6, "effective_density_of_conduction_states_at_300_K_per_cm3": 1.7e+20, "conduction_bottom_at": "M", "distance_to_the_next_conduction_band_of_its_spin_eV": 0.0, "hole_mass_mₑ": 0.55, "hole_masses_by_direction_mₑ": {"in the ab plane": 0.37, "along c": "over 50"}, "hole_density_of_states_mass_mₑ": 3.8, "effective_density_of_valence_states_at_300_K_per_cm3": 1.9e+20, "valence_top_at": "Γ", "distance_to_the_next_valence_band_of_its_spin_eV": 0.0}, "structure": {"origin_choice": 2, "cell": {"a": 4.321, "c": 9.477}, "sites": [["Sr", "2c", 0.25, 0.25, 0.3638], ["Mn", "2a", 0.75, 0.25, 0], ["Sb", "2c", 0.25, 0.25, 0.8222], ["F", "2b", 0.75, 0.25, 0.5]], "relaxed_in": "r²SCAN", "starting_structure": "a calculated one from the Materials Project"}, "ground_state": {"method": "r²SCAN", "program": "dft", "energy_above_hull_meV_per_atom": 0, "magnetic_order": "antiferromagnetic"}, "notes_on_the_results": {"notes": ["Two bands of one spin meet at the conduction bottom.", "Holes, whose edge lies at Γ: 0.37 mₑ in the ab plane and 570 along c, with a harmonic mean of 0.55. Their density-of-states mass, with all bands and valleys, is 3.83 mₑ. Two bands of one spin meet at the edge.", "The remaining notes are on the crystal's structure and ground state.", "Without a U, the gap in r²SCAN of a compound with moments on an open d shell can be several times too narrow."]}, "run_times": {"this_property": ["r²SCAN single point with band energies, 2 runs (8 atoms, 216 k-points, spin-polarised): 29 s (bands at 1 k-point) and 39 s (bands at 40 k-points) on 4 vCPUs (AMD EPYC).", "r²SCAN single point with band energies, 5 runs (8 atoms, 216 k-points, spin-polarised): from 26 s (bands at 202 k-points) to 34 s (bands at 320 k-points) on 16 vCPUs (AMD EPYC), summing to 2.5 min.", "BoltzTraP2, band interpolation and Boltzmann transport (8 atoms, 8 bands, 700 irreducible k-points): 22 s on 4 vCPUs (AMD EPYC).", "Together these used 46 vCPU-minutes."]}}